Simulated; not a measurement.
{"formula": "LaScSb", "space_group": "P4/nmm", "property": "Bader charges", "method": {"name": "r²SCAN+rVV10, with Bader's analysis of the density", "program": "our DFT code", "known_error": "In our tests on over 100 crystals, our DFT code's and VASP's mean charges of an element differed by 0.01 e in the median, and by about 0.3 e at most, in perchlorates, where our DFT code's match a calculation with all the electrons."}, "notes": ["A Bader charge is not an oxidation state: in a salt it's usually smaller, and in an alloy it also counts how the atoms share the space.", "Our own script averages the atoms' charges, and gives any maximum of the density on a bond between two like atoms of a non-metal or metalloid to those atoms.", "The values leave out spin–orbit coupling.", "The remaining notes are on the crystal's structure and ground state.", "r²SCAN+rVV10 can give a metal moments that are too large, or that the real one lacks, and can choose the wrong order."], "caution": "Some of these results are doubtful; see the notes after them.", "structure": {"origin_choice": 2, "cell": {"a": 4.435, "c": 8.655}, "sites": [["La", "2c", 0.25, 0.25, 0.3556], ["Sc", "2a", 0.75, 0.25, 0], ["Sb", "2c", 0.25, 0.25, 0.7602]], "relaxed_in": "r²SCAN+rVV10", "starting_structure": "a calculated one from the Alexandria database"}, "values": {"mean_charges_e": null}, "ground_state": {"method": "r²SCAN+rVV10", "program": "our DFT code", "energy_above_hull_meV_per_atom": 7, "magnetic_order": "ferromagnetic", "kind_of_order_is_decided_in_this_method": false}, "notes_on_the_results": {"notes": ["A run for this analysis departs from the ground state's: a moment differs by 0.29 μB. So one of the two isn't converged, or they are in different states. For that reason its figures, which follow, don't count as the crystal's values.", "Bader charges, in e, as each element's mean: La +1.14, Sc +1.00 and Sb −2.14.", "The atoms' regions have mean volumes, in Å³, of: La 27.7, Sc 16.5 and Sb 40.9.", "The remaining notes are on the crystal's structure and ground state.", "The crystal lies 7 meV per atom above another structure of this formula, one from the Materials Project in space group I4/mmm.", "The magnetic order is undecided, since the lowest states are too close to rank with confidence."]}, "run_times": {"this_property": ["Our DFT code, r²SCAN+rVV10 single point with Bader charges (6 atoms, 512 k-points, spin-polarised): 94 s on 4 vCPUs (AMD EPYC)."]}}